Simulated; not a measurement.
{"formula": "K2SrCr2O8", "space_group": "R-3m", "property": "surface energy and band edges", "of": {"face": "(0 0 0 1)", "termination": "K, with 3 O at 0.87 Å beneath it as cut"}, "method": {"name": "r²SCAN on a slab, with HSE06 for the band edges that are marked so", "program": "dft", "known_error": "In our tests on ten faces, ionisation energies were on average 0.4 eV off in HSE06 and 0.8 in r²SCAN, and up to 1.1 and 1.7 too low (MgO), and seven faces' affinities 0.3 and 0.4 eV off on average, and up to 0.9 and 1.2; the surface energy is untested."}, "notes": ["The cut breaks 21.8 K–O (2.80 Å) bonds per nm², for the two new faces together.", "The slab is bare and stoichiometric. A learned potential (PET-OMat) chose its cut and starting positions, from which r²SCAN relaxed it, with its middle held. A reconstruction may have been missed.", "The remaining notes are on the crystal's structure and ground state.", "In a chromate or an alkali metal's vanadate, the gap in r²SCAN can be too wide, as four were by 15 to 23% in our tests."], "caution": "Some of these results are doubtful; see the notes after them.", "values": {"surface_energy_J_per_m2": 0.28, "ionisation_energy_eV": 5.29, "electron_affinity_eV": 2.16, "ionisation_energy_hse06_eV": 6.02, "electron_affinity_hse06_eV": 1.73, "gap_at_face_eV": 3.14, "tensile_surface_stress_averaged_over_directions_N_per_m": 0.3, "outer_atoms_move_out_from_slab_middle_A": {"K": -0.12}}, "structure": {"cell": {"a": 5.641, "c": 21.055}, "sites": [["K", "6c", 0, 0, 0.1987], ["Sr", "3a", 0, 0, 0], ["Cr", "6c", 0, 0, 0.4011], ["O", "6c", 0, 0, 0.3238], ["O", "18h", 0.1591, 0.8409, 0.5735]], "relaxed_in": "r²SCAN", "starting_structure": "a calculated one from the Materials Cloud three-dimensional crystals database, as copied in the data set Massive Atomic Diversity", "slab": {"atoms": 39, "thickness_A": 21.1, "surface_cell": {"a": 5.64, "b": 5.64, "gamma": 120.0}}}, "ground_state": {"method": "r²SCAN", "program": "dft", "energy_above_hull_meV_per_atom": 0, "magnetic_order": "none"}, "notes_on_the_results": {"notes": ["Relaxed in the learned potential, the crystal itself gains a little by distorting, which may have lowered this surface energy by up to 0.02 J/m²."]}, "run_times": {"this_property": ["The learned potential PET-OMat, first guess at the structure, which DFT may not use (13 atoms): 10 s on 4 vCPUs (Intel Xeon).", "The learned potential PET-OMat, screening and relaxations of candidate slabs, 3 runs (at most 128 atoms): from 3.8 min (1 face) to 14 min (14 faces) on 16 vCPUs, summing to 23 min.", "r²SCAN relaxation in a fixed cell (26 atoms, 9 k-points, cell with vacuum, 4 steps): 26 s on 4 vCPUs (AMD EPYC).", "r²SCAN relaxation in a fixed cell, 5 runs (9 k-points, cell with vacuum): from 47 s (39 atoms, 4 steps) to 6.6 min (65 atoms, 8 steps) on 16 vCPUs (AMD EPYC), summing to 18 min.", "r²SCAN single point, 7 runs: from 4 s (13 atoms, 4×4×4 k-mesh) to 66 s (39 atoms, 6 k-points, cell with vacuum) on 4 vCPUs, summing to 3.1 min.", "r²SCAN single point, 5 runs (cell with vacuum): from 19 s (39 atoms, 12 k-points) to 2.4 min (78 atoms, 8 k-points) on 16 vCPUs, summing to 5.5 min.", "r²SCAN single point with band energies, 3 runs (cell with vacuum): from 15 s (39 atoms, 16 k-points, bands at 12 k-points) to 3.9 min (78 atoms, 8 k-points, bands at 18 k-points) on 16 vCPUs (AMD EPYC), summing to 5.6 min.", "r²SCAN single point with band energies, 2 runs (13 atoms, bands at 1 k-point): 3 s (49 k-points) and 4 s (36 k-points) on 4 vCPUs (AMD EPYC).", "HSE06 single point with band energies (13 atoms, 36 k-points, bands at 2 k-points): 33 s on 16 vCPUs (Intel Xeon).", "HSE06 single point, 3 runs (cell with vacuum): from 94 s (26 atoms, 9 k-points) to 30 min (52 atoms, 9 k-points) on 16 vCPUs (AMD EPYC), summing to 36 min.", "Together these used 24 vCPU-hours.", "These runs were for 3 cuts of its faces together."]}}